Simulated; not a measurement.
{"formula": "IrF5", "space_group": "C2/c", "property": "refractive index and optical absorption", "method": {"name": "r²SCAN+rVV10 by independent particles, moved to HSE06's gap, without excitons, local fields, phonons or spin–orbit coupling", "program": "dft", "known_error": "We have no test on magnets, and in our tests on 54 other crystals with direct gaps over 1.2 eV, it missed the refractive index measured below the gap by 3% on average."}, "notes": ["Spin–orbit coupling, which is left out, may change the gap and this spectrum.", "The onsets share the error of HSE06's gap. In our one test on a magnet of a 4d or 5d metal HSE06's gap was about 2 eV wider than the measured one, and in 44 magnetic insulators of 3d metals it missed by 0.7 eV on average.", "The remaining notes are on the crystal's structure and ground state.", "Without a U, the gap in r²SCAN+rVV10 of a compound with moments on an open d shell can be several times too narrow.", "The magnetic orders were compared without spin–orbit coupling, which is strong on Ir, and can change which is lowest.", "r²SCAN+rVV10 can choose the wrong magnetic order, or give one to a crystal that really has none."], "caution": "Some of these results are doubtful; see the notes after them.", "values": {"refractive_index_at_long_wavelengths": 2.0, "electronic_permittivity": 4.01, "refractive_index_at_589_nm": 2.0, "refractive_index_at_589_nm_by_polarisation": {"at 39° from a": 1.8, "along b": 1.92, "at 17° from c": 2.27}, "birefringence_at_long_wavelengths": 0.141, "birefringence_at_589_nm": 0.47, "abbe_number": null, "onset_of_direct_absorption_at_1_per_μm_eV": 1.82, "onset_above_band_gap_eV": 0.0, "onset_of_direct_absorption_at_10_per_μm_eV": 2.9, "direct_absorption_at_589_nm_per_μm": 1.9, "efficiency_of_an_ideal_solar_cell_0.5_μm_thick_by_direct_absorption_percent": 23.7}, "structure": {"cell": {"a": 9.515, "b": 4.793, "c": 7.165, "beta": 112.44}, "sites": [["Ir", "4a", 0, 0, 0], ["F", "4e", 0, 0.1725, 0.25], ["F", "8f", 0.0955, 0.3181, 0.9514], ["F", "8f", 0.1923, 0.1423, 0.6393]], "relaxed_in": "r²SCAN+rVV10", "starting_structure": "a calculated one from the Alexandria database"}, "ground_state": {"method": "r²SCAN+rVV10", "program": "dft", "energy_above_hull_meV_per_atom": 36, "magnetic_order": "antiferromagnetic"}, "notes_on_the_results": {"notes": ["Every transition is moved up by 1.38 eV, which makes the least direct gap 1.82 eV, as in HSE06. That is also its band gap.", "The transition across r²SCAN+rVV10's least direct gap is forbidden or nearly so: its Kane energy 2|p|²/m is under 0.01 eV. No transition at that point up to 3.0 eV higher has a mean Kane energy of 1 eV.", "The polarisations' onsets lie close together: their spread, from where one reaches 1 per μm to where all do, is 0.05 eV.", "Up to 9 eV, the mean ε₂, smoothed, has 6 peaks, of which the lowest in energy and the most prominent are 0.80 at 1.9 eV, 2.2 at 3.0 eV, 2.2 at 3.4 eV and 5.8 at 5.1 eV.", "Light of 589 nm lies above the direct gap, so the index there is the real part of a complex one, which we haven't tested and which can change fast with the wavelength. The mean index rises by 0.0227 from 656 to 486 nm, for an Abbe number of 44.4, which doesn't count, since the crystal absorbs at or near those wavelengths.", "Sunlight (AM1.5G) offers 19.3 mA/cm² above the band gap of 1.81 eV, of which a film 500 nm thick on a mirror, with no reflection at its front, absorbs 17.0. With only the radiative loss of a perfect absorber with that gap, a film's efficiency would be 23.7%. That is as uncertain as the absorption near the edge.", "The shift exceeds the gap that it corrects, so the strength of the absorption near the edge is uncertain. Where that absorption is strong, the index is uncertain too, even at long wavelengths. In a magnet one shift for all transitions is crude, and those within an ion's own shell, which colour many such crystals, are missing. Local fields would lower the index and the absorption most for light polarised perpendicular to its chains. If p, d or f levels of Ir form a band edge, spin–orbit coupling mixes them, which can brighten a weak or forbidden transition, though not one that parity forbids.", "The remaining notes are on the crystal's structure and ground state.", "By the formula's charges, its Ir has four 5d electrons, and in an octahedron spin–orbit coupling usually leaves such an ion with no moment (J = 0). So the real crystal may well have no moments on Ir, and no order of them. In our tests K₂OsBr₆ and Ba₂YIrO₆ kept their moments even with the coupling, though both are really non-magnetic (Warzanowski et al., doi:10.1103/PhysRevB.108.125120, 2023; and Hammerath et al., arXiv:1707.06027, 2017)."]}, "run_times": {"this_property": ["HSE06 single point with band energies (24 atoms, 45 k-points, bands at 9 k-points, spin-polarised): 2.1 min on 16 vCPUs (AMD EPYC).", "r²SCAN+rVV10 single point with independent-particle optics, 2 runs (24 atoms, 140 k-points, spin-polarised): 35 s (1 k-point for the optics, 48 empty bands) and 41 min (88 empty bands) on 16 vCPUs (AMD EPYC).", "Together these used 12 vCPU-hours."]}}